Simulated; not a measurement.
{"material": "amorphous SiO₂/largely crystalline HfO₂ with an oxide layer of 50% Li and 50% Nb", "family": "dipole layers between amorphous silica and largely crystalline hafnia", "design": {"dopant": "Li", "codopant": "Nb", "share": 50}, "added_cations_1e14_per_cm2": {"Li": 3.63, "Nb": 3.63}, "method": "Learned potentials made this structure. NEP89 quenched the two films, and PET-MAD relaxed them, and then, with every mass set to 25 u, melted the middle of the stack at 5000 K, held it at 3200 K for 4.5 ps, cooled it to 1400 K in 9 ps and then to 100 K, and relaxed it. r²SCAN at 500 eV (PAW, Γ point, dipole correction) then relaxed it for up to 12 steps, towards 0.12 eV/Å. Atoms tagged 0 stayed where the potentials put them, and those tagged 2 moved as one body. The undoped stacks' and crystalline oxides' values were calculated beforehand in the DFT code, with the same PAW files. A threshold shift is the vacuum step of a blank, which is the same stack with a layer of HfO₂, less this stack's.", "check_against_measurements": "This method missed its check: for six elements, differences between mean shifts were 0.32 V off, where 0.25 was allowed and predicting no change gives 0.44. That supports a large change's direction, and not its size. The other quantities are unchecked. No measured shift was compared for Li. No measured shift was compared for Nb.", "limits": "There is no silicon channel, gate metal or fixed charge, and the layer was put at the interface by hand. The potentials have no explicit long-range electrostatics. PET-MAD's energies favour large dipoles more than r²SCAN's do, so it probably exaggerates differences between layers. The slab's free faces can set its gap. The melt's height is fixed by an assumed volume for each oxide, which the added thickness mostly repeats.", "note": "This is one small glass. Its step scatters from glass to glass by 0.6 to 1.2 V, depending on the layer, so only the mean of many is a prediction. A state's shares are as the DFT code divides it among the atoms, and another division would give other shares.", "zero_of_the_shifts": "The blank only adds HfO₂ to HfO₂, which should shift nothing, yet its vacuum step lies 0.26 ± 0.05 V from that of the stack with no layer, for an unknown cause. So the zero of these shifts is unsure by about that much, and those from the blank were mostly more negative than the measured ones.", "threshold_shift_of_all_cells_V": {"mean": -0.575, "standard_error": 0.079, "cells": 125, "mean_from_the_stack_with_no_layer": -0.315}, "r2SCAN": {"vacuum_step_hafnia_less_silica_eV": -0.424, "slab_gap_eV": 2.764, "highest_filled_state_shares": {"O": 0.95, "Si": 0.0, "Hf": 0.05, "Nb": 0.0, "Li": 0.0}, "lowest_empty_state_shares": {"O": 0.32, "Si": 0.02, "Hf": 0.01, "Nb": 0.65, "Li": 0.0}, "threshold_shift_V": -1.101, "largest_force_left_eV_per_angstrom": 0.075, "dopants": {"Li": {"effective_coordination_number": 3.11, "oxygen_bond_angstrom": 1.976, "share_of_its_oxygens_on_Si": 0.46, "share_of_its_oxygens_on_Hf": 0.62}, "Nb": {"effective_coordination_number": 4.35, "oxygen_bond_angstrom": 1.886, "share_of_its_oxygens_on_Si": 0.31, "share_of_its_oxygens_on_Hf": 0.44}}, "Si_O_Si_bridges": 41, "oxygens_on_one_Si": 14, "O_O_bonds": 0}, "structure_from_the_learned_potentials": {"cell_angstrom": [10.5, 10.5, 29.0], "elements": "O Si Si O O O Si O O O O Si O Si Si O Si Si O O O Si Si O O O O O O O O O Si O O O Si Si O O O Si O O O O Si O Si O Si O O O O Si O O Si Si O O Si Si O O Si O Si O O O Hf O O Hf O O Hf O O O Hf Hf Hf O O Hf O O Hf O O Hf O O O Hf O O O O O O Hf Hf O O O O O O O O O O O Hf Hf O O O O O O Hf Hf O O Hf O O Hf Hf Hf O O O O Hf O Hf Hf Hf Nb O Nb O O O Nb Nb O O O O O O Li Li Li O Li O", "tags": "11011110011110101111101110110111100101000000001100000110011111001001000012212211222112212211122211111112211121121222122111212212221122222111122111111111111111111111", "positions_angstrom": [[1.709, 2.852, 9.847], [2.275, 8.595, 9.482], [0.545, 3.571, 9.021], [0.882, 2.835, 12.406], [10.128, 4.28, 10.158], [7.966, 0.894, 10.134], [1.179, 0.091, 11.367], [4.433, 6.752, 5.434], [5.133, 9.379, 5.93], [5.662, 8.656, 10.02], [4.832, 5.416, 9.635], [8.721, 4.942, 10.551], [7.546, 4.076, 15.005], [8.955, 9.348, 7.07], [9.01, 8.477, 15.29], [5.259, 4.156, 5.49], [0.388, 1.766, 13.532], [5.416, 8.026, 11.522], [2.437, 3.493, 16.861], [5.447, 0.696, 10.633], [7.281, 10.216, 12.429], [8.358, 6.497, 8.324], [8.126, 8.834, 12.257], [0.404, 0.223, 12.829], [3.328, 3.785, 11.79], [4.256, 7.725, 7.871], [8.789, 6.435, 9.892], [9.182, 10.092, 15.464], [6.817, 6.023, 8.247], [7.68, 7.816, 15.936], [0.044, 2.23, 16.805], [9.397, 2.199, 14.074], [4.985, 10.083, 9.512], [9.848, 2.943, 8.046], [9.446, 10.3, 8.284], [10.406, 7.847, 15.821], [4.066, 5.213, 5.868], [2.199, 2.73, 11.405], [5.896, 3.523, 7.9], [5.955, 1.586, 5.974], [10.474, 4.151, 5.757], [6.244, 3.152, 6.354], [1.408, 8.662, 8.107], [2.59, 8.597, 5.866], [10.284, 9.016, 6.145], [8.441, 7.936, 7.644], [6.892, 0.871, 11.346], [0.102, 0.678, 10.318], [6.064, 0.06, 6.588], [7.864, 3.404, 6.168], [1.165, 8.214, 6.574], [2.559, 4.74, 5.42], [1.379, 4.453, 7.923], [9.007, 9.119, 10.881], [1.506, 9.058, 10.877], [1.242, 4.994, 6.372], [0.971, 6.608, 6.403], [2.707, 7.001, 9.606], [1.215, 2.784, 17.696], [9.238, 10.437, 9.883], [3.406, 9.766, 9.412], [7.306, 4.262, 10.035], [9.262, 3.897, 6.832], [3.867, 6.323, 8.661], [9.001, 8.391, 13.567], [5.434, 0.229, 8.088], [4.122, 8.143, 6.273], [2.481, 1.067, 11.48], [6.134, 4.733, 8.961], [9.126, 5.378, 7.474], [7.634, 10.082, 6.431], [3.843, 5.244, 7.467], [8.878, 1.428, 16.074], [5.5, 7.796, 21.763], [5.498, 0.02, 21.57], [6.554, 4.051, 16.829], [8.999, 7.796, 21.762], [7.251, 5.31, 23.525], [0.573, 7.836, 17.904], [7.49, 1.398, 19.995], [9.002, 0.019, 21.57], [0.248, 2.869, 23.575], [8.999, 4.017, 23.151], [4.069, 2.529, 18.304], [7.177, 7.663, 18.098], [3.748, 5.31, 23.525], [8.997, 2.545, 21.762], [5.316, 5.352, 19.51], [3.748, 8.118, 23.577], [7.249, 2.868, 23.58], [9.054, 9.893, 19.575], [8.213, 3.117, 17.446], [10.48, 1.229, 19.908], [9.0, 9.266, 23.153], [0.25, 8.118, 23.576], [0.25, 0.061, 23.527], [5.985, 4.41, 12.847], [1.91, 5.387, 19.387], [0.605, 3.748, 18.857], [3.021, 4.46, 14.31], [5.895, 3.572, 18.715], [6.88, 1.204, 15.704], [0.41, 9.155, 19.668], [0.248, 5.311, 23.525], [2.0, 4.016, 23.151], [8.973, 2.378, 19.184], [3.536, 4.039, 19.398], [0.449, 6.617, 19.815], [7.249, 0.059, 23.527], [5.482, 1.006, 18.042], [1.7, 9.407, 17.554], [9.001, 5.27, 21.567], [4.862, 3.145, 16.314], [2.0, 0.019, 21.57], [5.5, 5.27, 21.569], [5.5, 2.545, 21.764], [6.112, 5.903, 17.491], [5.5, 4.017, 23.152], [7.249, 6.681, 22.051], [9.06, 8.214, 18.225], [5.753, 9.034, 17.521], [8.84, 0.638, 18.004], [2.0, 2.544, 21.762], [6.964, 6.51, 19.813], [3.749, 2.869, 23.578], [3.749, 1.43, 22.053], [3.269, 2.649, 15.026], [7.25, 8.118, 23.579], [1.998, 5.27, 21.568], [2.0, 9.266, 23.152], [3.829, 0.633, 15.958], [3.711, 6.47, 19.908], [0.248, 6.68, 22.05], [5.5, 9.266, 23.153], [0.248, 1.43, 22.052], [1.999, 7.796, 21.76], [3.749, 0.06, 23.528], [3.681, 9.211, 19.483], [7.14, 9.131, 19.637], [2.047, 10.317, 19.381], [7.088, 2.181, 12.249], [7.248, 1.43, 22.053], [3.749, 6.681, 22.051], [5.354, 10.153, 19.546], [4.014, 10.165, 13.75], [2.437, 9.469, 14.233], [4.312, 5.266, 13.018], [8.682, 4.855, 12.186], [3.892, 1.244, 19.959], [1.513, 1.692, 14.696], [7.656, 3.662, 13.227], [5.585, 0.055, 16.349], [4.555, 9.21, 12.235], [1.834, 6.286, 17.584], [4.828, 6.269, 14.399], [2.147, 1.543, 18.231], [6.918, 7.725, 12.111], [4.486, 6.726, 11.755], [2.521, 5.392, 16.069], [0.66, 8.925, 13.995], [6.016, 7.536, 15.044], [4.21, 1.536, 13.605], [2.019, 10.345, 16.007], [5.399, 9.359, 14.794]]}, "structure_after_r2SCAN": {"cell_angstrom": [10.5, 10.5, 29.0], "elements": "O Si Si O O O Si O O O O Si O Si Si O Si Si O O O Si Si O O O O O O O O O Si O O O Si Si O O O Si O O O O Si O Si O Si O O O O Si O O Si Si O O Si Si O O Si O Si O O O Hf O O Hf O O Hf O O O Hf Hf Hf O O Hf O O Hf O O Hf O O O Hf O O O O O O Hf Hf O O O O O O O O O O O Hf Hf O O O O O O Hf Hf O O Hf O O Hf Hf Hf O O O O Hf O Hf Hf Hf Nb O Nb O O O Nb Nb O O O O O O Li Li Li O Li O", "tags": "11011110011110101111101110110111100101000000001100000110011111001001000012212211222112212211122211111112211121121222122111212212221122222111122111111111111111111111", "positions_angstrom": [[1.719, 2.844, 9.821], [2.261, 8.608, 9.488], [0.545, 3.571, 9.021], [0.873, 2.891, 12.345], [10.13, 4.292, 10.149], [7.923, 0.932, 10.076], [1.132, 0.133, 11.352], [4.433, 6.752, 5.434], [5.133, 9.379, 5.93], [5.668, 8.722, 10.04], [4.833, 5.421, 9.635], [8.728, 4.962, 10.548], [7.483, 4.121, 14.984], [8.955, 9.348, 7.07], [8.926, 8.748, 15.305], [5.259, 4.156, 5.49], [0.316, 1.864, 13.478], [5.395, 8.121, 11.552], [2.303, 3.756, 16.774], [5.394, 0.781, 10.602], [7.216, 10.316, 12.39], [8.358, 6.497, 8.324], [8.079, 8.945, 12.262], [0.321, 0.318, 12.791], [3.34, 3.811, 11.743], [4.256, 7.725, 7.871], [8.796, 6.454, 9.887], [9.129, 10.359, 15.462], [6.817, 6.023, 8.247], [7.576, 8.122, 15.937], [-0.115, 2.593, 16.695], [9.319, 2.343, 13.965], [4.964, 10.123, 9.518], [9.848, 2.943, 8.046], [9.446, 10.3, 8.284], [10.307, 8.084, 15.83], [4.066, 5.213, 5.868], [2.213, 2.754, 11.382], [5.896, 3.523, 7.9], [5.955, 1.586, 5.974], [10.474, 4.151, 5.757], [6.244, 3.152, 6.354], [1.408, 8.662, 8.107], [2.59, 8.597, 5.866], [10.284, 9.016, 6.145], [8.441, 7.936, 7.644], [6.851, 0.957, 11.293], [0.073, 0.73, 10.289], [6.064, 0.06, 6.588], [7.864, 3.404, 6.168], [1.165, 8.214, 6.574], [2.559, 4.74, 5.42], [1.379, 4.453, 7.923], [8.973, 9.184, 10.888], [1.462, 9.099, 10.858], [1.242, 4.994, 6.372], [0.971, 6.608, 6.403], [2.705, 7.013, 9.604], [1.065, 3.08, 17.616], [9.207, 10.481, 9.871], [3.392, 9.778, 9.406], [7.325, 4.273, 10.017], [9.262, 3.897, 6.832], [3.867, 6.323, 8.661], [8.957, 8.588, 13.59], [5.434, 0.229, 8.088], [4.122, 8.143, 6.273], [2.457, 1.076, 11.486], [6.134, 4.733, 8.961], [9.126, 5.378, 7.474], [7.634, 10.082, 6.431], [3.843, 5.244, 7.467], [8.734, 1.696, 16.058], [5.344, 8.146, 21.72], [5.342, 0.37, 21.526], [6.393, 4.35, 16.765], [8.843, 8.146, 21.718], [7.095, 5.66, 23.481], [0.465, 8.12, 17.901], [7.312, 1.744, 19.941], [8.846, 0.369, 21.527], [0.093, 3.219, 23.531], [8.843, 4.367, 23.108], [3.924, 2.83, 18.261], [7.07, 7.97, 18.097], [3.592, 5.66, 23.481], [8.841, 2.895, 21.718], [5.158, 5.672, 19.466], [3.592, 8.468, 23.533], [7.093, 3.218, 23.536], [8.951, 10.204, 19.551], [8.022, 3.393, 17.425], [10.317, 1.552, 19.866], [8.845, 9.616, 23.11], [0.094, 8.468, 23.533], [0.094, 0.411, 23.484], [5.97, 4.442, 12.81], [1.764, 5.675, 19.358], [0.472, 4.042, 18.787], [2.956, 4.617, 14.21], [5.725, 3.894, 18.638], [6.761, 1.352, 15.628], [0.301, 9.469, 19.652], [0.092, 5.661, 23.481], [1.844, 4.366, 23.108], [8.813, 2.704, 19.157], [3.39, 4.35, 19.346], [0.303, 6.923, 19.767], [7.093, 0.409, 23.484], [5.311, 1.282, 17.96], [1.613, 9.677, 17.54], [8.845, 5.62, 21.524], [4.743, 3.374, 16.239], [1.844, 0.369, 21.526], [5.344, 5.62, 21.525], [5.344, 2.895, 21.721], [6.003, 6.211, 17.434], [5.344, 4.367, 23.108], [7.093, 7.031, 22.008], [8.951, 8.522, 18.212], [5.607, 9.289, 17.519], [8.725, 0.95, 17.966], [1.844, 2.895, 21.718], [6.819, 6.825, 19.785], [3.593, 3.219, 23.534], [3.593, 1.78, 22.009], [3.16, 2.816, 14.976], [7.094, 8.468, 23.535], [1.842, 5.62, 21.525], [1.844, 9.616, 23.109], [3.681, 0.826, 15.878], [3.562, 6.784, 19.857], [0.092, 7.03, 22.007], [5.344, 9.617, 23.11], [0.092, 1.78, 22.008], [1.843, 8.147, 21.717], [3.593, 0.41, 23.484], [3.57, 9.54, 19.504], [7.028, 9.465, 19.602], [1.93, 10.627, 19.344], [7.079, 2.278, 12.156], [7.092, 1.781, 22.01], [3.593, 7.031, 22.007], [5.239, 10.484, 19.517], [3.898, 10.33, 13.694], [2.327, 9.618, 14.162], [4.325, 5.337, 12.984], [8.68, 4.912, 12.181], [3.75, 1.58, 19.903], [1.399, 1.826, 14.677], [7.655, 3.708, 13.212], [5.44, 0.263, 16.31], [4.507, 9.297, 12.231], [1.711, 6.553, 17.557], [4.906, 6.284, 14.385], [1.985, 1.839, 18.166], [6.895, 7.814, 12.14], [4.477, 6.807, 11.741], [2.344, 5.596, 16.032], [0.56, 9.038, 13.95], [5.893, 7.706, 15.113], [4.114, 1.703, 13.554], [1.868, 10.558, 15.932], [5.241, 9.523, 14.783]]}, "run_times": ["melt and quench of 2 cells with the learned potential PET-MAD, 64 runs (164 atoms): 2,127 to 5,883 s each on 4 vCPUs (AMD EPYC, Intel Xeon).", "r²SCAN relaxation, 125 runs (164 atoms): 100 to 627 s each on 16 vCPUs (AMD EPYC, Intel Xeon).", "HSE06 single point, 4 runs (164 atoms): 667 to 823 s each on 16 vCPUs (AMD EPYC, Intel Xeon)."]}